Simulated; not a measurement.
{"formula": "Na3Sn2ClF6", "space_group": "R-3c", "property": "point defect", "of": {"defect": "interstitial H"}, "method": {"name": "r²SCAN supercell at one k-point, searched from several starting structures in PBEsol, relaxed in VASP, given its energies by single points in our DFT code, corrected for its size, and set against HSE06's band edges", "program": "VASP 6.6.1 for the supercells' structures, with our DFT code for their energies, our DFT code for the band edges and the permittivity, and pydefect 0.10.1 for the correction", "known_error": "This sort of defect wasn't checked systematically, but donors' levels deeper than 0.1 eV were 0.4 eV from measured ones on average, and anion vacancies' 0.6 eV; formation energies were 0.5 eV off for Schottky and Frenkel pairs, nearly all in halides, and a like calculation of neutral oxygen vacancies was 0.8 eV off. All those tests but the oxygen vacancies' had VASP's energies for the supercells, and not our DFT code's. The cells weren't relaxed again in our DFT code, which would usually change the energies only slightly. A capture's relaxation and emission peak are more sensitive to that."}, "notes": ["Charges from +1 to −1 were calculated, in a supercell of 72 atoms whose images lie 9.9 Å apart. There, at one mean-value k-point, away from Γ, VASP relaxed twelve defect structures with PBEsol, and then, with r²SCAN, the best at each charge that the defect held. A relaxation stops, often at its first step in the second functional, once it is predicted to gain under 4 meV more in the first or 8 meV in the second, and that gain is counted. One that runs out of steps may have up to 50 meV left. The size correction (after Kumagai and Oba) uses a static permittivity of 6.1 to 13.3 by axis.", "The remaining notes are on the crystal's structure and ground state.", "The gap of a halide in r²SCAN is typically 25 to 35% too narrow, by our tests."], "caution": "Some of these results are doubtful; see the notes after them.", "values": {"host_band_gap_eV": 4.23, "stable_charges": [1, 0, -1], "transition_levels": [{"charges": "+1/0", "above_valence_band_eV": 2.47, "below_conduction_band_eV": 1.76, "kind": "electron localised at the defect"}, {"charges": "0/-1", "above_valence_band_eV": 2.6, "below_conduction_band_eV": 1.63}], "formation_energy_with_fermi_level_at_valence_band_top_eV": {"+1": -0.48, "0": 2.0, "-1": 4.6}, "formation_energy_with_fermi_level_in_mid_gap_eV": 1.64, "growth_for_these_energies": {"favours_the_defect": "most", "chemical_potentials_from_elements_at_0_K_eV": {"H": -0.71}, "in_equilibrium_with": ["H₂ gas at 1000 K and 1 bar"]}, "unpaired_electrons": {"+1": 0, "0": 1, "-1": 0}, "capture_of_a_carrier": {"charge_before": 0, "captures": "hole", "zero_phonon_line_eV": 2.47, "relaxation_energy_eV": 1.24, "mean_phonon_energy_meV": 40, "huang_rhys_factor": 30.6, "classical_barrier_to_nonradiative_capture_eV": 0.31, "emission_peak_if_radiative_eV": 1.23, "emission_width_at_300_K_eV": 0.65}}, "structure": {"cell": {"a": 5.722, "c": 42.993}, "sites": [["Na", "6b", 0, 0, 0], ["Na", "12c", 0, 0, 0.1844], ["Sn", "12c", 0, 0, 0.1081], ["Cl", "6a", 0, 0, 0.25], ["F", "36f", 0.0434, 0.418, 0.3069]], "relaxed_in": "r²SCAN", "starting_structure": "a calculated one from the Materials Cloud three-dimensional crystals database, as copied in the data set Massive Atomic Diversity"}, "ground_state": {"method": "r²SCAN", "program": "our DFT code", "energy_above_hull_meV_per_atom": 0, "magnetic_order": "none"}, "notes_on_the_results": {"notes": ["Aligned by the mean electrostatic potential, HSE06's valence-band top lies 0.42 eV below r²SCAN's, and its conduction-band bottom 0.16 eV above r²SCAN's, whose gap is 3.65 eV with the supercell's settings. These values leave out spin–orbit coupling, which narrows the ground state's gap by 0.02 eV. Unless it is said below, a deep level stays put while those edges move, so its depth changes by that edge's shift.", "The formation energies and levels are from single points in our DFT code with r²SCAN, at the same k-point, on the structures that VASP relaxed: the perfect cell's and the defect's at charges of +1, 0 and −1, and also as the trapped electron distorts it. The elements' energies are our DFT code's too, as the chemical potentials are. The structures, the spins, the orbitals that decide which states count and the relaxation that follows a capture are VASP's. So are r²SCAN's own gap and band edges above, and the energy by which the perfect crystal traps a carrier, which therefore compares only roughly with the energies here.", "At the level (+1/0) the electron is localised on a pair of Sn that were 3.65 Å apart. Its energy is taken from the orbital that it fills, in the distorted cell with that orbital empty, since r²SCAN would spread it out, and moves with the conduction-band bottom from r²SCAN to HSE06.", "At a charge of +1, it has 1 F at 1.04 Å and 1 Cl at 1.68 Å. At a charge of −1, it has 2 Sn at 2.00 Å. At a charge of 0 the defect has the localised electron. It is shared by two Sn, which close from 3.65 to 3.19 Å and hold 43% and 26% of its orbital.", "At a charge of 0 the defect can capture a hole from the valence-band top, which frees 2.47 eV. The atoms then move, by 6.8 amu^½ Å in mass-weighted distance, and give 1.24 eV to phonons, so the emission peaks at 1.23 eV. Of that relaxation, 0.47 eV is the correction for the cell's size, mostly for the ions' polarisation beyond it. The motion and its forces are only those within the cell. By the forces that set off that motion, the phonons' mean energy is 40 meV, and so the Huang–Rhys factor is 31. That makes the band 0.53 eV wide at half its height in the cold, and 0.65 eV at 300 K. The two states' parabolas cross 0.31 eV up, which is the classical barrier to capture without light. Any error in HSE06's gap passes into these energies. Stiff modes rule the phonons' mean energy, so the Huang–Rhys factor is a lower bound. The hole is taken from its band's edge, though by this method it first traps itself in this crystal, by 1.35 eV, which would lower the zero-phonon line by as much. In our tests in GaN, this method's emission peaks were 0.15 to 0.9 eV too low.", "By this method an electron also traps itself in the perfect crystal, by 0.79 eV, so no more than the rest of its depth binds it to the defect.", "H₂ is taken as no richer than at 1000 K and 1 bar, and all else is at 0 K. Steam and hydrogen's other gaseous compounds are counted only as solids at 0 K, so in a crystal that hydrogen reduces easily the true formation energy is higher. With the Fermi level less than 0.48 eV above the valence-band top its energy is below zero, so it would form until it had pushed the Fermi level back.", "The charge 0 is stable by only 0.06 eV, which is within this method's error, so it may not be stable at all. Only its likeliest places were calculated, so a lower one may have been missed. Only the nearest neighbours are listed, so longer bonds may be left out. HSE06 often makes so wide a gap too narrow, by a few tenths of an eV or, in the widest, by over 2 eV, so levels may lie further from one edge or both than is given, and one just inside the true gap may be missed. The edges' error also passes into the formation energies of charged states, and of those with a shallow or localised carrier."]}, "run_times": {"this_property": ["Our DFT code, r²SCAN single point (24 atoms, 32 k-points): 11 s on 4 vCPUs (AMD EPYC).", "Our DFT code, HSE06 single point with band energies (24 atoms, 16 k-points, bands at 2 k-points): 75 s on 16 vCPUs (AMD EPYC).", "Our DFT code, r²SCAN single point with band energies (24 atoms, 50 k-points, bands at 4 k-points): 13 s on 4 vCPUs (AMD EPYC).", "Our DFT code, r²SCAN DFPT Γ-point phonons, permittivity and Born charges with their ground state (24 atoms, 32 k-points, further k-points of its own for the field's response): 70 s on 16 vCPUs (AMD EPYC).", "pydefect, finite-size charge corrections, 20 runs: 2 to 5 s each on 4 vCPUs, summing to 63 s.", "Our DFT code, r²SCAN single point, 5 runs (1 k-point): from 44 s (72 atoms) to 89 s (73 atoms, spin-polarised) on 4 vCPUs (Intel Xeon), summing to 4.8 min.", "Our DFT code, r²SCAN single point with band energies (24 atoms, 50 k-points, bands at 13 k-points): 37 s on 4 vCPUs (Intel Xeon).", "Its runs, timed or not, include those on the perfect crystal, and any on an element, but not those behind its hull of competing phases."]}}